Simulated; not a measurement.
{"series": "Adatoms on Ru(0001) with Mg in a quarter of its top layer", "what_changes": "the adatom", "about": "These values are gathered from the members' own records, and the series may have further members that aren't given here. A pair of members is compared in the methods that have both. The methods disagree on it if two put it in opposite orders, each by more than any stated margin, and it's otherwise too close to tell if one is within that margin. Signs are counted likewise. A percentage is null where the mean size is within the margin. Agreement between methods doesn't show that they're right.", "quantities": [{"quantity": "barrier for hopping, in the easiest direction, in eV", "methods_and_checks": ["Plane-wave PAW in the DFT code. Sites and paths were searched on a learned potential that was corrected to each member's first method, and were converged in every semilocal one, while any hybrid's values are single points. A barrier for hopping is the highest saddle on the lowest route that was found from the adatom's lowest site to a copy of it, less that site's energy. On flat faces, mostly of metals, r²SCAN+rVV10's barriers have a median error of 26% against 87 measurements, which misses our mark of 20%. No strained, capped, alloyed or partly covered metal was among them."], "members": [{"member": "Co", "note": "Its own record lists a doubt.", "PBEsol": 1.425, "r²SCAN+rVV10": 1.032, "RPBE": 1.141}, {"member": "Cu", "note": "Its own record lists a doubt.", "PBEsol": 0.68, "r²SCAN+rVV10": 0.661, "RPBE": 0.546}, {"member": "Mo", "note": "Its own record lists a doubt.", "PBEsol": 2.452, "r²SCAN+rVV10": 2.422, "RPBE": 2.28}, {"member": "Ru", "note": "Its own record lists a doubt.", "PBEsol": 1.925, "r²SCAN+rVV10": 1.722, "RPBE": 1.716}, {"member": "W", "note": "Its own record lists a doubt.", "PBEsol": 2.604, "r²SCAN+rVV10": 2.595, "RPBE": 2.421}], "agreement": {"margin": 0.02, "all methods": {"on_each_member's_sign": {"agree": 5, "disagree": 0}, "on_each_pair's_order": {"agree": 10, "disagree": 0}}, "r²SCAN+rVV10 against PBEsol": {"on_each_member's_sign": {"agree": 5, "disagree": 0}, "on_each_pair's_order": {"agree": 10, "disagree": 0}, "mean_difference": -0.131, "mean_absolute_difference_as_percent_of_the_mean_size": 7.2, "mean_absolute_difference_in_changes_between_members_as_percent_of_their_mean_size": 19.5}, "RPBE against PBEsol": {"on_each_member's_sign": {"agree": 5, "disagree": 0}, "on_each_pair's_order": {"agree": 10, "disagree": 0}, "mean_difference": -0.196, "mean_absolute_difference_as_percent_of_the_mean_size": 10.8, "mean_absolute_difference_in_changes_between_members_as_percent_of_their_mean_size": 6.9}}}, {"quantity": "barrier for exchange with a surface atom, in eV", "methods_and_checks": ["Plane-wave PAW in the DFT code. Sites and paths were searched on a learned potential that was corrected to each member's first method, and were converged in every semilocal one, while any hybrid's values are single points. In an exchange the adatom takes a surface atom's place, and that atom becomes the adatom. On flat faces, mostly of metals, r²SCAN+rVV10's barriers have a median error of 26% against 87 measurements, which misses our mark of 20%. No strained, capped, alloyed or partly covered metal was among them."], "members": [{"member": "Co", "note": "Its own record lists a doubt.", "PBEsol": 1.748, "r²SCAN+rVV10": 1.964, "RPBE": 1.641}, {"member": "Mo", "note": "Its own record lists a doubt.", "PBEsol": 2.692, "r²SCAN+rVV10": 2.632, "RPBE": 2.558}, {"member": "Ru", "note": "Its own record lists a doubt.", "PBEsol": 2.413, "r²SCAN+rVV10": 2.277, "RPBE": 2.297}, {"member": "W", "note": "Its own record lists a doubt.", "PBEsol": 2.948, "r²SCAN+rVV10": 2.885, "RPBE": 2.803}], "agreement": {"margin": 0.02, "all methods": {"on_each_member's_sign": {"agree": 4, "disagree": 0}, "on_each_pair's_order": {"agree": 6, "disagree": 0}}, "r²SCAN+rVV10 against PBEsol": {"on_each_member's_sign": {"agree": 4, "disagree": 0}, "on_each_pair's_order": {"agree": 6, "disagree": 0}, "mean_difference": -0.0107, "mean_absolute_difference_as_percent_of_the_mean_size": 4.8, "mean_absolute_difference_in_changes_between_members_as_percent_of_their_mean_size": 27.3}, "RPBE against PBEsol": {"on_each_member's_sign": {"agree": 4, "disagree": 0}, "on_each_pair's_order": {"agree": 6, "disagree": 0}, "mean_difference": -0.126, "mean_absolute_difference_as_percent_of_the_mean_size": 5.1, "mean_absolute_difference_in_changes_between_members_as_percent_of_their_mean_size": 3.4}}}, {"quantity": "adsorption energy, in eV", "methods_and_checks": ["Plane-wave PAW in the DFT code. Sites and paths were searched on a learned potential that was corrected to each member's first method, and were converged in every semilocal one, while any hybrid's values are single points. An adsorption energy is from the clean slab and the free atom, and is negative where the atom binds. Against 26 measured adsorption energies of metal atoms, nearly all on metals, r²SCAN+rVV10's median error is 26% (0.53 eV; always guessing the measured median gives 15%), and it binds too strongly in 21. That misses our mark of 10%."], "members": [{"member": "Co", "note": "Its own record lists a doubt.", "PBEsol": -5.156, "r²SCAN+rVV10": -4.312, "RPBE": -3.867}, {"member": "Cu", "note": "Its own record lists a doubt.", "PBEsol": -3.765, "r²SCAN+rVV10": -3.778, "RPBE": -2.953}, {"member": "Mo", "note": "Its own record lists a doubt.", "PBEsol": -6.509, "r²SCAN+rVV10": -5.438, "RPBE": -5.197}, {"member": "Ru", "note": "Its own record lists a doubt.", "PBEsol": -6.816, "r²SCAN+rVV10": -5.801, "RPBE": -5.33}, {"member": "W", "note": "Its own record lists a doubt.", "PBEsol": -8.08, "r²SCAN+rVV10": -7.251, "RPBE": -6.735}], "agreement": {"margin": 0.02, "all methods": {"on_each_member's_sign": {"agree": 5, "disagree": 0}, "on_each_pair's_order": {"agree": 10, "disagree": 0}}, "r²SCAN+rVV10 against PBEsol": {"on_each_member's_sign": {"agree": 5, "disagree": 0}, "on_each_pair's_order": {"agree": 10, "disagree": 0}, "mean_difference": 0.749, "mean_absolute_difference_as_percent_of_the_mean_size": 12.4, "mean_absolute_difference_in_changes_between_members_as_percent_of_their_mean_size": 22.9}, "RPBE against PBEsol": {"on_each_member's_sign": {"agree": 5, "disagree": 0}, "on_each_pair's_order": {"agree": 10, "disagree": 0}, "mean_difference": 1.25, "mean_absolute_difference_as_percent_of_the_mean_size": 20.6, "mean_absolute_difference_in_changes_between_members_as_percent_of_their_mean_size": 13.6}}}]}